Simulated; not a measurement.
{"formula": "KTl2AuO2", "space_group": "Pnnm", "property": "spin–orbit splittings at the band edges", "method": {"name": "r²SCAN with spin–orbit coupling", "program": "dft", "known_error": "In our tests on 11 semiconductors with no atom heavier than tellurium, r²SCAN's split-off energies were typically 5% under the measured ones (in Carrier and Wei, arXiv:cond-mat/0403409), while its gaps are usually too narrow, and its spin splittings have had only one test against measurement (Sakano et al., arXiv:1205.3005)."}, "notes": ["The bands, and so the gap, were made self-consistent with spin–orbit coupling, with no atom moved.", "The crystal has an inversion, which with time reversal keeps every level twofold, so no band's spins are split.", "Coordinates of k are in the reciprocal axes of the conventional cell.", "The remaining notes are on the crystal's structure and ground state.", "With spin–orbit coupling a gap in r²SCAN+rVV10 is usually too narrow, so it needn't be nearer the real one than the gap without."], "caution": "The crystal's structure or ground state is in some doubt; see the notes after the results.", "structure": {"cell": {"a": 6.532, "b": 11.724, "c": 3.491}, "sites": [["K", "2a", 0, 0, 0], ["Tl", "4g", 0.3368, 0.231, 0], ["Au", "2c", 0, 0.5, 0], ["O", "4g", 0.2478, 0.6024, 0]], "relaxed_in": "r²SCAN+rVV10", "starting_structure": "a calculated one, made by putting other elements into a structure from the Materials Project or the Crystallography Open Database and relaxing it with the learned potential PET-OMat"}, "values": {"r²SCAN_gap_without_the_coupling_eV": 0.66, "r²SCAN_gap_with_the_coupling_eV": 0.51, "valence_top_at": "zone-boundary point k = (0.5, 0, 0.5)", "conduction_bottom_at": "Γ", "valence_spin_splitting_meV": 0, "valence_spin_splitting_coefficient_α_eV_Å": 0, "conduction_spin_splitting_meV": 0, "conduction_spin_splitting_coefficient_α_eV_Å": 0}, "ground_state": {"method": "r²SCAN+rVV10", "program": "dft", "energy_above_hull_meV_per_atom": 96, "magnetic_order": "none"}, "notes_on_the_results": {"notes": ["Without the coupling, neither edge is a threefold level that lies clear of the other bands, so no split-off energy is given.", "The remaining notes are on the crystal's structure and ground state.", "In our tests on compounds of Rh, Ir, Pd, Pt or Au with oxygen or a halogen, so narrow a gap in r²SCAN+rVV10 was typically 45 to 65% narrower than HSE06's, which may itself be too wide."]}, "run_times": {"this_property": ["r²SCAN single point, 2 runs (12 atoms): 7 s (36 k-points) and 19 s (162 k-points) on 4 vCPUs (Intel Xeon).", "r²SCAN single point with band energies (12 atoms, 84 k-points, bands at 115 k-points): 12 s on 16 vCPUs (Intel Xeon).", "r²SCAN single point with band energies (12 atoms, 84 k-points, bands at 18 k-points): 17 s on 4 vCPUs (Intel Xeon).", "r²SCAN+SOC single point with band energies (12 atoms, 60 k-points, with a search for the band edges over many further k-points): 19 s on 16 vCPUs (Intel Xeon).", "Together these used 11 vCPU-minutes."]}}